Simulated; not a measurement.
{"series": "one dangling bond's passivants (at H98, a dangling bond on Ge, backed by three Ge) in a stack of nitrided GeO₂ on Ge(001), by the passivant", "what_changes": "the passivant", "about": "These values are gathered from the members' own records, and the series may have further members that aren't given here. A pair of members is compared in the methods that have both. The methods disagree on it if two put it in opposite orders, each by more than any stated margin, and it's otherwise too close to tell if one is within that margin. Signs are counted likewise. A percentage is null where the mean size is within the margin. Agreement between methods doesn't show that they're right.", "quantities": [{"quantity": "the binding energy against the free atoms or radicals, in eV, with the Fermi level at mid-gap in Ge", "methods_and_checks": ["Plane-wave PAW DFT, with waves that fade out about a cutoff of 510 eV and end at 561, the one k-point (¼, ¼, ¼) and 0.01 eV of Gaussian smearing. The meta-GGA r²SCAN and the screened hybrid HSE06 each relaxed all the atoms, at a fixed lattice. The learned potential PET-MAD proposed the forms. Each defect is in its lowest held charge, and a group such as OH is whole unless a note says otherwise. A layer's band edges are calculated apart, in the same functional on a k-mesh, and lined up by the potential at its inner atoms. They are the bulk material's, and lack a thin layer's confinement, though a monolayer's are those of the lone sheet. A crystal's have r²SCAN's shift from spin–orbit coupling, which nothing else has, and a glass's lie in the tails of its bands. Against 10 measured activation energies of H₂'s reaction with dangling bonds and of the H's loss, with zero-point terms, HSE06 was 0.35 eV off on average (16% of their size). That missed our marks, but beat predicting no change between like cases. The others' mean misses were: HISS 0.36 eV (17%), r²SCAN 0.39 eV (18%). At the Si and Ge of a channel, its barriers counted from H₂ in the gas were on average 0.33 eV too low (21%), and its energies to free an H atom 0.48 eV too high (18%). Some of the measured barriers count from H₂ dissolved in the oxide, which could move that first error by 0.1 eV (6%) either way. Those are all in Si, SiGe, SiC or SiO₂, and no other material's, passivant's or step's energy was checked. r²SCAN's anharmonic X–H stretches were on average 2.6% from 12 measured ones, some of them on free surfaces. That failed our check, as it did no better between like cases than predicting no change. Against 10 measured levels of dangling bonds at Si and SiC under SiO₂, HSE06 was 0.58 eV off on average (28% of the gap). That failed our check, as it did no better between like cases than predicting no change. On Si its +1/0 levels were on average 0.31 eV too low (28%), and its 0/−1 levels 0.13 eV too high (12%). On SiC those of a C adatom over a second-layer C, which may not be the measured centre, were 2.01 eV too high (62%). Against 46 measured levels of main-group defects in bulk crystals, placed in the middle of such stacks' channels, HSE06 gave a value for 43, and was 0.13 eV off on average (7% of the gap). That missed our marks, but beat predicting no change between like cases. Against 24 measured levels of transition metals placed likewise, HSE06 was 0.18 eV off on average (13% of the gap). That passed our check. Against 9 measured levels in insulators, which are less surely assigned, HSE06 gave a value for 7, and was 0.54 eV off on average (8% of the insulator's calculated gap), mostly too low. That missed our marks, but beat predicting no change between like cases. Against 36 measured valence offsets at insulators, HSE06 was 0.73 eV off on average (36% of their size), mostly too low. That missed our marks, but beat predicting no change between like cases. HSE06's isotropic hyperfine couplings were a median of 22% from 9 measured ones. That missed our marks, but beat predicting no change between like cases."], "members": [{"member": "F", "note": "At mid-gap HSE06 has the charge −1 when bare, and 0 with the passivant. The stack was built round an H atom at this site, so a larger passivant may have less room than one that was there as the insulator grew.", "HSE06": 3.92, "HISS": 4.14, "r²SCAN": 4.1}, {"member": "H", "note": "At mid-gap HSE06 has the charge −1 when bare, and 0 with the passivant.", "HSE06": 2.7, "HISS": 2.95, "r²SCAN": 2.73}], "agreement": {"margin": 0.05, "all methods": {"on_each_member's_sign": {"agree": 2, "disagree": 0}, "on_each_pair's_order": {"agree": 1, "disagree": 0}}, "HISS against HSE06": {"on_each_member's_sign": {"agree": 2, "disagree": 0}, "on_each_pair's_order": {"agree": 1, "disagree": 0}, "mean_difference": 0.235, "mean_absolute_difference_as_percent_of_the_mean_size": 7.1, "mean_absolute_difference_in_changes_between_members_as_percent_of_their_mean_size": 2.5}, "r²SCAN against HSE06": {"on_each_member's_sign": {"agree": 2, "disagree": 0}, "on_each_pair's_order": {"agree": 1, "disagree": 0}, "mean_difference": 0.105, "mean_absolute_difference_as_percent_of_the_mean_size": 3.2, "mean_absolute_difference_in_changes_between_members_as_percent_of_their_mean_size": 12.3}}}, {"quantity": "the energy that passivation takes up, in eV, with atoms exchanged with their elements and the Fermi level at mid-gap in Ge", "methods_and_checks": ["Plane-wave PAW DFT, with waves that fade out about a cutoff of 510 eV and end at 561, the one k-point (¼, ¼, ¼) and 0.01 eV of Gaussian smearing. The meta-GGA r²SCAN and the screened hybrid HSE06 each relaxed all the atoms, at a fixed lattice. The learned potential PET-MAD proposed the forms. Each defect is in its lowest held charge, and a group such as OH is whole unless a note says otherwise. A layer's band edges are calculated apart, in the same functional on a k-mesh, and lined up by the potential at its inner atoms. They are the bulk material's, and lack a thin layer's confinement, though a monolayer's are those of the lone sheet. A crystal's have r²SCAN's shift from spin–orbit coupling, which nothing else has, and a glass's lie in the tails of its bands. Against 10 measured activation energies of H₂'s reaction with dangling bonds and of the H's loss, with zero-point terms, HSE06 was 0.35 eV off on average (16% of their size). That missed our marks, but beat predicting no change between like cases. The others' mean misses were: HISS 0.36 eV (17%), r²SCAN 0.39 eV (18%). At the Si and Ge of a channel, its barriers counted from H₂ in the gas were on average 0.33 eV too low (21%), and its energies to free an H atom 0.48 eV too high (18%). Some of the measured barriers count from H₂ dissolved in the oxide, which could move that first error by 0.1 eV (6%) either way. Those are all in Si, SiGe, SiC or SiO₂, and no other material's, passivant's or step's energy was checked. r²SCAN's anharmonic X–H stretches were on average 2.6% from 12 measured ones, some of them on free surfaces. That failed our check, as it did no better between like cases than predicting no change. Against 10 measured levels of dangling bonds at Si and SiC under SiO₂, HSE06 was 0.58 eV off on average (28% of the gap). That failed our check, as it did no better between like cases than predicting no change. On Si its +1/0 levels were on average 0.31 eV too low (28%), and its 0/−1 levels 0.13 eV too high (12%). On SiC those of a C adatom over a second-layer C, which may not be the measured centre, were 2.01 eV too high (62%). Against 46 measured levels of main-group defects in bulk crystals, placed in the middle of such stacks' channels, HSE06 gave a value for 43, and was 0.13 eV off on average (7% of the gap). That missed our marks, but beat predicting no change between like cases. Against 24 measured levels of transition metals placed likewise, HSE06 was 0.18 eV off on average (13% of the gap). That passed our check. Against 9 measured levels in insulators, which are less surely assigned, HSE06 gave a value for 7, and was 0.54 eV off on average (8% of the insulator's calculated gap), mostly too low. That missed our marks, but beat predicting no change between like cases. Against 36 measured valence offsets at insulators, HSE06 was 0.73 eV off on average (36% of their size), mostly too low. That missed our marks, but beat predicting no change between like cases. HSE06's isotropic hyperfine couplings were a median of 22% from 9 measured ones. That missed our marks, but beat predicting no change between like cases."], "members": [{"member": "F", "note": "At mid-gap HSE06 has the charge −1 when bare, and 0 with the passivant. The stack was built round an H atom at this site, so a larger passivant may have less room than one that was there as the insulator grew.", "HSE06": -3.14, "HISS": -3.5, "r²SCAN": -3.25}, {"member": "H", "note": "At mid-gap HSE06 has the charge −1 when bare, and 0 with the passivant.", "HSE06": -0.44, "HISS": -0.69, "r²SCAN": -0.4}], "agreement": {"margin": 0.05, "all methods": {"on_each_member's_sign": {"agree": 2, "disagree": 0}, "on_each_pair's_order": {"agree": 1, "disagree": 0}}, "HISS against HSE06": {"on_each_member's_sign": {"agree": 2, "disagree": 0}, "on_each_pair's_order": {"agree": 1, "disagree": 0}, "mean_difference": -0.305, "mean_absolute_difference_as_percent_of_the_mean_size": 17.0, "mean_absolute_difference_in_changes_between_members_as_percent_of_their_mean_size": 4.1}, "r²SCAN against HSE06": {"on_each_member's_sign": {"agree": 2, "disagree": 0}, "on_each_pair's_order": {"agree": 1, "disagree": 0}, "mean_difference": -0.035, "mean_absolute_difference_as_percent_of_the_mean_size": 4.2, "mean_absolute_difference_in_changes_between_members_as_percent_of_their_mean_size": 5.6}}}]}